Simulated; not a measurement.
{"formula": "Mg3In2Se6", "space_group": "R3", "property": "dielectric response", "method": {"name": "r²SCAN perturbation theory for the field, and r²SCAN+rVV10 finite displacements for the vibrations, at 0 K", "program": "dft", "known_error": "In our tests against measurements, in r²SCAN, electronic permittivities of main-group and closed-shell compounds were typically 4% too high (65 crystals), and static ones under 20 were 4% off (85, mostly measured at room temperature)."}, "notes": ["The indices and the reflectance, at normal incidence, hold well below the gap and above the vibrations, and the polarisability is by Clausius and Mossotti's relation. A single permittivity is a mean over directions, and the single index and the reflectance follow from the mean electronic permittivity. The principal indices are listed lowest first, and the birefringence is their spread.", "Tensors have x along a and y in the plane of a and b, and a Born tensor is that of the atom at its site's listed position, with a row for each direction of the field. An element's sites are numbered in the structure's order.", "The listed frequencies are harmonic, at Γ and transverse, with each degenerate set given once. Stability away from Γ wasn't calculated.", "The static permittivity is for a cell that keeps its shape, so it leaves out any part from a piezoelectric strain.", "The remaining notes are on the crystal's structure and ground state.", "The gap in r²SCAN+rVV10 is typically 20 to 30% too narrow, by our tests."], "values": {"static_permittivity": 8.46, "electronic_permittivity": 5.33, "ionic_permittivity": 3.13, "refractive_index": 2.31, "principal_refractive_indices": [2.301, 2.311, 2.311], "birefringence": 0.01, "reflectance_below_the_gap": 0.156, "electronic_polarisability_Å3_per_formula_unit": 42.9, "static_permittivity_tensor": [[7.88, 0, 0], [0, 7.88, 0], [0, 0, 9.6]], "electronic_permittivity_tensor": [[5.34, 0, 0], [0, 5.34, 0], [0, 0, 5.3]], "born_charges_e": [{"site": "Mg", "mean": 1.9, "tensor": [[1.82, -0.03, 0.3], [-0.05, 1.83, 0.03], [0.12, -0.28, 2.05]]}, {"site": "In1", "mean": 2.76, "tensor": [[2.78, 0.62, 0], [-0.62, 2.78, 0], [0, 0, 2.72]]}, {"site": "In2", "mean": 2.73, "tensor": [[2.76, -0.62, 0], [0.62, 2.76, 0], [0, 0, 2.65]]}, {"site": "Se1", "mean": -1.94, "tensor": [[-1.75, -0.01, 0], [0.01, -1.75, 0], [0, 0, -2.33]]}, {"site": "Se2", "mean": -1.94, "tensor": [[-1.8, 0.05, 0], [-0.05, -1.8, 0], [0, 0, -2.23]]}, {"site": "Se3", "mean": -1.78, "tensor": [[-1.96, -0.06, 0], [0.06, -1.96, 0], [0, 0, -1.42]]}, {"site": "Se4", "mean": -1.84, "tensor": [[-2.18, 0.6, 0.18], [0.61, -1.5, 0.41], [0.16, 0.26, -1.85]]}], "infrared_active_frequencies_cm-1": [46, 51, 63, 71, 83, 112, 117, 163, 168, 185, 190, 200, 201, 211, 251, 258, 268, 273, 325, 335], "permittivity_that_each_adds": [0.07, 0.28, 0.23, 0.02, 0.09, 0.03, 0.0, 0.01, 0.08, 0.01, 0.22, 0.18, 0.59, 0.13, 0.27, 0.2, 0.27, 0.19, 0.22, 0.03], "other_optical_frequencies_cm-1": [], "highest_polar_longitudinal_frequency_cm-1": 341}, "structure": {"cell": {"a": 7.226, "c": 20.198}, "sites": [["Mg", "9b", 0.0021, 0.3171, 0], ["In", "3a", 0, 0, 0.1636], ["In", "3a", 0, 0, 0.4993], ["Se", "3a", 0, 0, 0.2941], ["Se", "3a", 0, 0, 0.6287], ["Se", "3a", 0, 0, 0.9525], ["Se", "9b", 0.0223, 0.3542, 0.4614]], "relaxed_in": "r²SCAN+rVV10", "starting_structure": "a calculated one, made by putting other elements into a structure from the Materials Project or the Crystallography Open Database and relaxing it with the learned potential PET-OMat"}, "ground_state": {"method": "r²SCAN+rVV10", "program": "dft", "energy_above_hull_meV_per_atom": 39, "magnetic_order": "none"}, "notes_on_the_results": {"notes": ["Of the 3.13 that the ions add to the mean permittivity, 0.59 comes from the vibration at 201 cm⁻¹ (kinetic energy 54% Se and 46% In), 0.28 from that at 51 cm⁻¹ (54% Se and 41% In) and 0.27 from that at 268 cm⁻¹ (77% Mg and 23% Se). The polar vibrations' mean frequency, weighted by what each adds and taken over inverse squares, is 115 cm⁻¹. That leaves out those under 51 cm⁻¹, which together add only 0.07.", "The lowest optical vibration's kinetic energy is 65% Se, 21% In and 14% Mg, and the highest one's 92% Mg."]}, "run_times": {"this_property": ["r²SCAN+rVV10 finite-difference Γ-point phonons with their ground state (11 atoms, 4×4×4 k-mesh): 2.5 min on 16 vCPUs (AMD EPYC).", "r²SCAN DFPT permittivity and Born charges with their ground state (11 atoms, 4×4×4 k-mesh, further k-points of its own for the field's response): 4.0 min on 4 vCPUs (AMD EPYC).", "Together these used 56 vCPU-minutes."]}}